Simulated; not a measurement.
{"formula": "TeO2F2", "space_group": "P4/mmm", "property": "effective masses", "method": {"name": "r²SCAN+rVV10 without spin–orbit coupling or phonons, as the bare bands' conductivity masses, averaged over each edge's carriers at 300 K", "program": "The DFT code and BoltzTraP2 26.3.1"}, "notes": ["A carrier's mass is the harmonic mean over directions.", "The distance to the next band is the least at one k-point, among the states within 0.1 eV of the edge.", "Values are capped at 50 mₑ. A heavier mass is only rough, and the interpolation's noise can make it far too light."], "caution": "Some of these results are doubtful; see the notes after them.", "structure": {"cell": {"a": 3.734, "c": 6.434}, "sites": [["Te", "1a", 0, 0, 0], ["O", "2f", 0, 0.5, 0], ["F", "2g", 0, 0, 0.2862]], "relaxed_in": "r²SCAN+rVV10", "starting_structure": "a calculated one from the Open Quantum Materials Database"}, "values": {"electron_mass_mₑ": 0.52, "electron_masses_by_direction_mₑ": {"in the ab plane": 0.42, "along c": 0.94}, "electron_density_of_states_mass_mₑ": 0.54, "effective_density_of_conduction_states_at_300_K_per_cm3": 9.9e+18, "conduction_bottom_at": "Γ", "distance_to_the_next_conduction_band_eV": "over 5", "hole_mass_mₑ": 1.2, "hole_masses_by_direction_mₑ": {"in the ab plane": 0.78, "along c": "over 50"}, "hole_density_of_states_mass_mₑ": 3.0, "effective_density_of_valence_states_at_300_K_per_cm3": 1.3e+20, "valence_top_at": "A", "distance_to_the_next_valence_band_eV": 1.12}, "ground_state": {"method": "r²SCAN+rVV10", "program": "dft", "energy_above_hull_meV_per_atom": 133, "magnetic_order": "none"}, "notes_on_the_results": {"notes": ["Electrons, whose edge lies at Γ: 0.42 mₑ in the ab plane and 0.94 along c, with a harmonic mean of 0.52. Their density-of-states mass, with all bands and valleys, is 0.54 mₑ. At the edge's own wavevector, the next band lies 6.58 eV higher. Among the states within 0.1 eV of the edge, that vertical distance falls to about 6.54 eV.", "Holes, whose edge lies at A: 0.78 mₑ in the ab plane and over 100000 along c, with a harmonic mean of 1.17. Their density-of-states mass, with all bands and valleys, is 2.96 mₑ. At the edge's own wavevector, the next band lies 1.25 eV lower. Among the states within 0.1 eV of the edge, that vertical distance falls to about 1.12 eV.", "The gap of these bands, 1.07 eV, is well under HSE06's with spin–orbit coupling, 2.15, so their edges may be other states than the real ones, or have other shapes.", "The remaining notes are on the crystal's structure and ground state.", "At its size, the gap in r²SCAN+rVV10 is typically 20 to 40% too narrow, by our tests, and can be under half the real one."], "on_the_method": {"known_error": "These bands' gap is far from HSE06's, which our tests don't cover, and a light band's mass can then be off by a factor of two or more."}}, "run_times": {"this_property": ["r²SCAN+rVV10 single point with band energies, 7 runs (5 atoms, 100 k-points): from 4 s (bands at 1 k-point) to 10 s (bands at 320 k-points) on 4 vCPUs (AMD EPYC), summing to 49 s.", "BoltzTraP2, band interpolation and Boltzmann transport (5 atoms, 2 bands, 420 irreducible k-points): 28 s on 4 vCPUs (AMD EPYC).", "Together these used 5.1 vCPU-minutes."]}}